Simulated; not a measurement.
{"material": "P2₁/c XeF₃(10-1) on Fdd2 Ag₂O₃(110)", "family": "junctions of semiconductors and insulators", "design": {"substrate": "Ag2O3", "film": "XeF3", "fit": 1}, "method": "One abrupt interface between two stoichiometric slabs in vacuum, at 0 K, with the film strained to the substrate. Indices are on the axes of each space group's standard setting. Each crystal was relaxed beforehand in r²SCAN+rVV10 in VASP. The learned potential PET-MAD ranked its faces and endings, and with D3 chose the arrangement, and but for magnetic metals and some other magnets set the film's thinning and inner displacements and each slab's far face, which DFT holds as they are. r²SCAN+rVV10 in our DFT code (PAW, 480 eV, dipole correction) relaxed up to 6 Å on each side of the interface, and the same atoms of each slab alone, for up to three pairs of endings. The values are those of the pair with the highest work of separation less the cost of its two cuts, which is the potential's less what the bare slabs gain in DFT. Band edges are those of the unstrained bulk crystals in HSE06, plus any spin–orbit shift from r²SCAN in VASP, lined up by the atoms' potentials in each slab's middle, and followed to the interface along any field there.", "check_against_measurements": {"summary": "The valence offsets were compared with published measurements on 103 pairs, whatever face was measured, and the conduction offsets on 40, many of them derived from measured gaps. They were 0.91 and 0.93 eV off (root mean square). Half of the valence offsets were within 0.38 eV, but 19 missed by over 1 eV, and the worst by 3.9 eV. Sorted afterwards, those with a face that is said to be made neutral by a partly filled plane, or with a warning of a field, did no better than predicting no change, and those with a gap of over 6 eV were about 1.2 eV off. The work and the dipole are unchecked. About a fifth of the library was added after this comparison: most of its magnets, ordered alloys and semimetals, every crystal of over 24 atoms, and those with Pr, Nd or a noble gas.", "properties": {"valence offset": {"bar": "missed, with a mean error in a change of 0.92 eV, against a bar of 0.35 and 1.76 for predicting no change", "least_change_taken_as_resolved": "0.95 eV"}, "conduction offset": {"bar": "missed, with a mean error in a change of 0.70 eV, against a bar of 0.35 and 1.42 for predicting no change", "least_change_taken_as_resolved": "0.95 eV"}}}, "known_limit": "Our DFT code often warns that a k-mesh, which is shifted off Γ, lacks the crystal's symmetry. For 107 bulk crystals with that warning, the HSE06 gaps were within 0.1 eV of VASP's. Its effect on the slabs is untested.", "warnings": ["Nothing tests how far the two crystals would react in time, or whether this interface could be grown. Other faces, endings or oxygen contents can give very different values."], "caution": "Some of these results are doubtful; see the notes after them.", "substrate": {"formula": "Ag2O3", "space_group": "Fdd2", "lattice_lengths_A": [10.478, 12.9, 3.621], "face": "(110)", "cells_in_the_ending": 1, "outer_planes_before_relaxing": "O, Ag at 0.7 Å, AgO₂ at 1.4 Å, AgO₂ at 2.7 Å (the cut goes through a plane of O₂, and leaves it partly filled, with O)", "on_the_relaxed_bare_face": "each element's outermost atom lies at a depth of 0.0 Å for O and 0.9 Å for Ag", "hse06_gap_eV": 1.7, "r2scan_rvv10_gap_without_spin_orbit_coupling_eV": 0.71, "spin_orbit_coupling_included": true, "bare_ionisation_energy_eV": 8.03, "bare_electron_affinity_eV": 6.33}, "film": {"formula": "XeF3", "space_group": "P2_1/c", "lattice_lengths_A": [6.26, 7.213, 6.157], "face": "(10-1)", "cells_in_the_ending": 1, "outer_planes_before_relaxing": "F₂, Xe₂F₂ at 1.4 Å, F₂ at 2.3 Å, F₂ at 2.8 Å", "on_the_relaxed_bare_face": "each element's outermost atom lies at a depth of 0.0 Å for F and 1.4 Å for Xe", "note": "The lattice lengths are the unstrained crystal's, and the bare levels the strained film's.", "hse06_gap_eV": 4.23, "r2scan_rvv10_gap_without_spin_orbit_coupling_eV": 3.42, "spin_orbit_coupling_included": true, "bare_ionisation_energy_eV": 9.1, "bare_electron_affinity_eV": 4.87}, "fit": "1 cell of XeF₃(10-1) on 2 of Ag₂O₃(110), with [010] along [001], in 60.2 Å² and 192 atoms; the film is strained by +0.4% and −3.4% in the plane and +1.1% along its normal", "values": {"valence_offset_eV": -0.2, "conduction_offset_eV": 2.33, "work_of_separation_J_per_m2": 0.39, "shortest_distance_across_A": 2.23, "interface_dipole_eV": 0.87, "alignment": "straddling (type I), with the lower conduction edge in Ag₂O₃ and the higher valence edge in Ag₂O₃"}, "standard_errors": {}, "definitions": {"valence_offset_eV": "The film's valence edge less the substrate's.", "conduction_offset_eV": "The film's conduction edge less the substrate's.", "work_of_separation_J_per_m2": "The energy to part the interface into two relaxed slabs, with the film still strained.", "shortest_distance_across_A": "The shortest distance between an atom of the substrate and one of the film.", "interface_dipole_eV": "How far joining raises the film's levels against the substrate's, from where a common vacuum level puts them."}, "search": ["the learned potential PET-MAD, with D3's dispersion, relaxed 32 placings, and has a work of separation of 0.44 J/m² for this one", "Ag₂O₃ ends, before relaxing and in one cell of its face, in O, Ag at 0.7 Å, AgO₂ at 1.4 Å, AgO₂ at 2.7 Å (the cut goes through a plane of O₂, and leaves it partly filled, with O)", "XeF₃ ends, before relaxing and in one cell of its face, in F₂, Xe₂F₂ at 1.4 Å, F₂ at 2.3 Å, F₂ at 2.8 Å"], "other_endings": [], "bonding": "shortest distance across 2.23 Å (Xe–O, the film's atom first); contacts within 1.17 times their covalent radii and 0.7 Å of both atoms' shortest: Xe–O 1.7 per nm² at 2.23 Å", "structure": {"cell_A": [[7.242, 0.0, 0.0], [0.0, 8.309, 0.0], [0.0, 0.0, 60.48]], "symbols": "O Ag O Ag O O Ag O Ag O O Ag O Ag O O Ag O Ag O O Ag O Ag O O Ag O Ag O O Ag O Ag O O Ag O Ag O O Ag O Ag O O Ag O Ag O O Ag O Ag O O Ag O Ag O O Ag O Ag O O Ag O Ag O O Ag O Ag O O Ag O Ag O O Ag O Ag O O Ag O Ag O O Ag O Ag O O Ag O Ag O O Ag O Ag O O Ag O Ag O O Ag O Ag O O Ag O Ag O F F F Xe Xe F F F F F F Xe Xe F F F F F F Xe Xe F F F F F F Xe Xe F F F F F F Xe Xe F F F F F F Xe Xe F F F F F F Xe Xe F F F F F F Xe Xe F F F F F F Xe Xe F F F", "substrate_atoms": 120, "positions_from_the_learned_potential_A": [[3.3, 2.69, 7.26], [1.52, 2.51, 7.97], [1.36, 4.85, 8.57], [1.6, 6.9, 8.81], [2.19, 0.57, 8.74], [0.46, 2.49, 9.89], [7.22, 4.43, 9.95], [3.27, 6.42, 10.08], [2.68, 1.22, 10.6], [1.44, 8.16, 11.31], [2.31, 4.09, 11.41], [2.73, 6.85, 12.01], [3.2, 1.68, 12.54], [0.0, 3.65, 12.79], [0.49, 5.61, 12.84], [2.3, 7.49, 13.9], [1.81, 1.15, 13.95], [1.4, 3.11, 14.18], [0.91, 6.24, 14.71], [3.28, 4.9, 15.4], [0.56, 0.75, 15.4], [0.91, 3.56, 16.1], [1.4, 6.69, 16.62], [1.81, 0.34, 16.86], [2.3, 2.31, 16.9], [0.49, 4.19, 17.97], [0.0, 6.16, 18.02], [3.21, 8.12, 18.25], [2.72, 2.94, 18.77], [1.47, 1.6, 19.47], [2.37, 5.75, 19.47], [2.72, 0.26, 20.16], [3.21, 3.39, 20.69], [0.0, 5.35, 20.92], [0.49, 7.32, 20.97], [2.3, 0.89, 22.03], [1.81, 2.86, 22.08], [1.4, 4.81, 22.31], [0.91, 7.95, 22.84], [3.28, 6.61, 23.53], [0.56, 2.45, 23.53], [0.91, 5.27, 24.23], [1.4, 0.09, 24.76], [1.81, 2.05, 24.99], [2.3, 4.02, 25.04], [0.51, 5.9, 26.09], [7.21, 7.85, 26.12], [3.19, 1.51, 26.39], [2.73, 4.65, 26.92], [1.39, 3.36, 27.58], [2.38, 7.48, 27.65], [2.48, 1.87, 28.27], [3.34, 5.11, 28.82], [0.12, 7.15, 29.01], [0.47, 0.77, 29.19], [2.13, 2.63, 30.2], [1.87, 4.73, 30.19], [1.55, 6.67, 30.33], [0.48, 2.27, 31.63], [0.46, 4.36, 31.48], [6.92, 2.69, 7.26], [5.14, 2.51, 7.97], [4.98, 4.85, 8.57], [5.22, 6.9, 8.81], [5.81, 0.57, 8.74], [4.08, 2.49, 9.89], [3.59, 4.43, 9.95], [6.89, 6.42, 10.08], [6.3, 1.22, 10.6], [5.07, 8.16, 11.31], [5.93, 4.09, 11.41], [6.35, 6.85, 12.01], [6.82, 1.68, 12.54], [3.63, 3.65, 12.79], [4.11, 5.61, 12.84], [5.92, 7.49, 13.9], [5.44, 1.15, 13.95], [5.02, 3.11, 14.18], [4.53, 6.24, 14.71], [6.9, 4.9, 15.4], [4.18, 0.75, 15.4], [4.53, 3.56, 16.1], [5.02, 6.69, 16.62], [5.44, 0.34, 16.86], [5.92, 2.31, 16.9], [4.11, 4.19, 17.97], [3.63, 6.16, 18.02], [6.83, 8.12, 18.25], [6.34, 2.94, 18.77], [5.09, 1.6, 19.47], [5.99, 5.75, 19.47], [6.34, 0.26, 20.16], [6.83, 3.39, 20.69], [3.63, 5.35, 20.92], [4.11, 7.32, 20.97], [5.92, 0.89, 22.03], [5.44, 2.86, 22.08], [5.02, 4.81, 22.31], [4.53, 7.95, 22.84], [6.9, 6.61, 23.53], [4.18, 2.45, 23.53], [4.53, 5.27, 24.23], [5.02, 0.09, 24.76], [5.44, 2.05, 24.99], [5.92, 4.02, 25.04], [4.14, 5.89, 26.11], [3.6, 7.85, 26.15], [6.85, 1.5, 26.35], [6.35, 4.67, 26.92], [5.11, 3.32, 27.62], [5.98, 7.52, 27.61], [6.36, 1.93, 28.28], [6.98, 5.16, 28.79], [3.71, 7.09, 29.08], [4.01, 0.81, 29.16], [6.07, 2.65, 30.13], [5.65, 4.71, 30.21], [5.18, 6.62, 30.34], [4.11, 2.3, 30.52], [4.18, 4.07, 31.45], [3.52, 5.45, 53.22], [5.05, 3.07, 53.17], [2.89, 1.6, 51.9], [4.26, 4.28, 51.82], [4.29, 0.15, 51.75], [5.67, 6.98, 51.64], [1.37, 7.39, 50.92], [0.05, 4.9, 51.03], [3.52, 5.51, 50.46], [4.98, 3.13, 50.38], [2.04, 3.42, 49.65], [0.63, 6.14, 49.59], [0.62, 1.99, 49.53], [6.42, 0.57, 49.4], [3.51, 0.83, 48.59], [4.92, 6.73, 48.5], [1.23, 7.35, 48.14], [7.13, 4.91, 48.22], [2.84, 5.31, 47.22], [4.25, 8.01, 47.15], [4.25, 3.86, 47.16], [5.66, 2.41, 47.11], [1.34, 2.88, 46.32], [7.24, 0.46, 46.22], [3.62, 1.03, 45.83], [4.96, 6.88, 45.69], [2.04, 7.38, 44.93], [0.62, 1.75, 44.87], [0.65, 5.91, 44.91], [6.49, 4.46, 44.84], [3.54, 4.9, 44.08], [4.89, 2.47, 43.94], [1.26, 3.07, 43.54], [7.16, 0.6, 43.43], [2.84, 1.08, 42.69], [4.25, 3.78, 42.62], [4.25, 7.94, 42.63], [5.66, 6.5, 42.58], [1.34, 6.96, 41.79], [7.24, 4.54, 41.69], [3.62, 5.12, 41.3], [4.96, 2.66, 41.16], [2.04, 3.15, 40.41], [0.62, 5.84, 40.34], [0.65, 1.69, 40.38], [6.49, 0.23, 40.31], [3.54, 0.67, 39.55], [4.89, 6.55, 39.42], [1.26, 7.15, 39.02], [7.16, 4.68, 38.9], [2.79, 5.11, 38.2], [4.19, 7.84, 38.08], [4.22, 3.66, 38.17], [5.65, 2.23, 38.07], [1.13, 2.7, 36.95], [7.11, 0.27, 36.89], [3.42, 0.83, 36.81], [4.88, 6.71, 36.61], [2.06, 7.13, 35.63], [0.52, 1.51, 35.51], [0.63, 5.7, 35.58], [6.44, 4.26, 35.49], [3.27, 4.11, 35.38], [4.75, 2.21, 34.98], [1.17, 2.7, 34.0], [7.21, 0.29, 34.03], [2.97, 1.07, 32.49], [4.17, 3.64, 33.68], [4.26, 7.81, 32.99], [5.5, 6.32, 33.39], [2.91, 5.14, 33.23], [5.72, 2.39, 32.74]], "relaxed_positions_A": [[3.3, 2.69, 7.26], [1.52, 2.51, 7.97], [1.36, 4.85, 8.57], [1.6, 6.9, 8.81], [2.19, 0.57, 8.74], [0.46, 2.49, 9.89], [7.22, 4.43, 9.95], [3.27, 6.42, 10.08], [2.68, 1.22, 10.6], [1.44, 8.16, 11.31], [2.31, 4.09, 11.41], [2.73, 6.85, 12.01], [3.2, 1.68, 12.54], [0.0, 3.65, 12.79], [0.49, 5.61, 12.84], [2.3, 7.49, 13.9], [1.81, 1.15, 13.95], [1.4, 3.11, 14.18], [0.91, 6.24, 14.71], [3.28, 4.9, 15.4], [0.56, 0.75, 15.4], [0.91, 3.56, 16.1], [1.4, 6.69, 16.62], [1.81, 0.34, 16.86], [2.3, 2.31, 16.9], [0.49, 4.19, 17.97], [0.0, 6.16, 18.02], [3.21, 8.12, 18.25], [2.72, 2.94, 18.77], [1.47, 1.6, 19.47], [2.37, 5.75, 19.47], [2.72, 0.26, 20.16], [3.21, 3.39, 20.69], [0.0, 5.35, 20.92], [0.49, 7.32, 20.97], [2.3, 0.89, 22.03], [1.81, 2.86, 22.08], [1.4, 4.81, 22.31], [0.91, 7.95, 22.84], [3.28, 6.61, 23.53], [0.56, 2.45, 23.53], [0.91, 5.27, 24.23], [1.4, 0.09, 24.76], [1.81, 2.05, 24.99], [2.3, 4.02, 25.04], [0.5, 5.9, 26.1], [7.25, 7.86, 26.16], [3.21, 1.51, 26.36], [2.72, 4.65, 26.92], [1.43, 3.31, 27.57], [2.39, 7.51, 27.64], [2.63, 1.91, 28.23], [3.25, 5.14, 28.83], [0.11, 7.11, 29.11], [0.46, 0.75, 29.37], [2.28, 2.63, 30.12], [1.88, 4.68, 30.26], [1.4, 6.58, 30.5], [0.52, 2.1, 31.04], [0.62, 4.0, 31.64], [6.92, 2.69, 7.26], [5.14, 2.51, 7.97], [4.98, 4.85, 8.57], [5.22, 6.9, 8.81], [5.81, 0.57, 8.74], [4.08, 2.49, 9.89], [3.59, 4.43, 9.95], [6.89, 6.42, 10.08], [6.3, 1.22, 10.6], [5.07, 8.16, 11.31], [5.93, 4.09, 11.41], [6.35, 6.85, 12.01], [6.82, 1.68, 12.54], [3.63, 3.65, 12.79], [4.11, 5.61, 12.84], [5.92, 7.49, 13.9], [5.44, 1.15, 13.95], [5.02, 3.11, 14.18], [4.53, 6.24, 14.71], [6.9, 4.9, 15.4], [4.18, 0.75, 15.4], [4.53, 3.56, 16.1], [5.02, 6.69, 16.62], [5.44, 0.34, 16.86], [5.92, 2.31, 16.9], [4.11, 4.19, 17.97], [3.63, 6.16, 18.02], [6.83, 8.12, 18.25], [6.34, 2.94, 18.77], [5.09, 1.6, 19.47], [5.99, 5.75, 19.47], [6.34, 0.26, 20.16], [6.83, 3.39, 20.69], [3.63, 5.35, 20.92], [4.11, 7.32, 20.97], [5.92, 0.89, 22.03], [5.44, 2.86, 22.08], [5.02, 4.81, 22.31], [4.53, 7.95, 22.84], [6.9, 6.61, 23.53], [4.18, 2.45, 23.53], [4.53, 5.27, 24.23], [5.02, 0.09, 24.76], [5.44, 2.05, 24.99], [5.92, 4.02, 25.04], [4.12, 5.89, 26.11], [3.63, 7.86, 26.16], [6.84, 1.5, 26.37], [6.36, 4.66, 26.91], [5.14, 3.29, 27.61], [6.05, 7.53, 27.67], [6.39, 1.94, 28.27], [6.94, 5.16, 28.81], [3.69, 7.09, 29.07], [4.06, 0.78, 29.18], [6.04, 2.67, 30.12], [5.61, 4.73, 30.24], [5.05, 6.6, 30.42], [4.16, 2.22, 30.61], [4.16, 4.03, 31.48], [3.54, 5.37, 53.14], [5.07, 2.99, 53.08], [2.91, 1.51, 51.82], [4.28, 4.19, 51.74], [4.31, 0.06, 51.67], [5.69, 6.9, 51.55], [1.39, 7.31, 50.83], [0.06, 4.82, 50.94], [3.54, 5.42, 50.37], [5.0, 3.04, 50.3], [2.06, 3.33, 49.57], [0.65, 6.05, 49.5], [0.64, 1.91, 49.44], [6.44, 0.49, 49.31], [3.53, 0.74, 48.5], [4.94, 6.65, 48.41], [1.25, 7.26, 48.06], [7.15, 4.83, 48.14], [2.86, 5.22, 47.13], [4.27, 7.92, 47.06], [4.27, 3.78, 47.08], [5.68, 2.33, 47.02], [1.36, 2.79, 46.23], [7.25, 0.37, 46.13], [3.64, 0.95, 45.75], [4.98, 6.8, 45.61], [2.06, 7.3, 44.85], [0.64, 1.67, 44.78], [0.67, 5.83, 44.82], [6.51, 4.37, 44.75], [3.56, 4.81, 43.99], [4.91, 2.39, 43.86], [1.28, 2.98, 43.46], [7.18, 0.51, 43.34], [2.86, 1.0, 42.6], [4.27, 3.7, 42.53], [4.27, 7.86, 42.55], [5.68, 6.41, 42.49], [1.36, 6.87, 41.71], [7.25, 4.45, 41.6], [3.64, 5.03, 41.22], [4.98, 2.57, 41.08], [2.06, 3.07, 40.32], [0.64, 5.75, 40.25], [0.67, 1.6, 40.29], [6.51, 0.15, 40.23], [3.56, 0.59, 39.46], [4.91, 6.47, 39.33], [1.28, 7.07, 38.93], [7.18, 4.6, 38.82], [2.85, 5.01, 38.12], [4.21, 7.75, 38.01], [4.26, 3.57, 38.1], [5.67, 2.14, 38.04], [1.24, 2.69, 36.94], [7.22, 0.21, 36.9], [3.47, 0.75, 36.75], [4.86, 6.65, 36.52], [2.03, 7.08, 35.54], [0.55, 1.5, 35.54], [0.61, 5.67, 35.57], [6.42, 4.25, 35.6], [3.38, 4.21, 35.36], [4.76, 2.25, 35.0], [1.12, 2.74, 34.11], [7.15, 0.29, 34.12], [2.66, 1.05, 32.41], [4.18, 3.63, 33.68], [3.98, 7.85, 33.01], [5.29, 6.45, 33.49], [2.93, 5.13, 33.21], [5.56, 2.29, 32.7]], "largest_force_eV_per_A": 0.079}, "notes_on_the_results": {"warnings": ["The slab of Ag₂O₃ carries a field, by which its levels are put 0.16 eV lower at the interface than in its middle. The values are less sure for that.", "Alone, the slab of Ag₂O₃ has states deep in its gap, as a face that isn't fully reconstructed does. Its bare levels, the dipole and the work may therefore be far from a real surface's, and so may the line-up where the crystals hardly bond.", "The joined cell has next to no gap in r²SCAN, so the offsets depend on how the states there are filled.", "The joined cell has rearranged, moving an atom of F in XeF₃ by 1.3 Å, and another search could end elsewhere.", "XeF₃ relaxed to a volume 11% under that of the measured structure from which it started.", "This crystal is an adduct of XeF₂ and XeF₄ molecules, and has no trivalent xenon."]}, "run_times": ["structure search with the learned potential PET-MAD and D3 (192 atoms): 747 s on 16 vCPUs (Intel Xeon).", "r²SCAN+rVV10 potentials and edges of a bulk crystal in our DFT code, 2 runs (10 to 16 atoms): 9 to 10 s each on 16 vCPUs (AMD EPYC, Intel Xeon).", "HSE06 band edges of a bulk crystal in our DFT code, 2 runs (10 to 16 atoms): 10 to 29 s each on 16 vCPUs (AMD EPYC, Intel Xeon).", "r²SCAN+rVV10 relaxation of a slab in our DFT code, 3 runs (72 to 192 atoms): 79 to 718 s each on 16 vCPUs (AMD EPYC).", "r²SCAN+rVV10 single point of a slab in our DFT code, 3 runs (72 to 192 atoms): 85 to 524 s each on 16 vCPUs (AMD EPYC, Intel Xeon)."]}